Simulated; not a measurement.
{"formula": "Pb", "space_group": "Fm-3m", "property": "relaxed structure and ground state", "method": {"name": "HSEsol", "program": "dft", "in_general": "The crystal is relaxed with density functional theory in a plane-wave PAW code, using HSEsol, a hybrid of PBEsol with a quarter of exact exchange at short range, with spin. DFT starts from a learned potential's guess (PET-MAD or PET-OMat) where that lies near the starting structure, and from the starting structure too where the guess goes far. A few collinear magnetic orders are tried wherever a moment survives, and the relaxation keeps the starting symmetry unless such an order lowers it. All this is at 0 K, for perfectly ordered crystals, without zero-point energy, spin–orbit coupling, a Hubbard U or long-range dispersion forces. Here r²SCAN relaxes each crystal first and searches its magnetic orders. HSEsol then relaxes it again on a coarser k-mesh, and its energy is corrected to the usual mesh by the change that r²SCAN shows between the two. In HSE06, where we tested it, that leaves an error of about 2 meV per atom in an insulator, and up to 20 in a metal. Where both functionals give a crystal no moments and a gap of over 0.15 eV, and r²SCAN shows that the coarser mesh displaces its structure, that is corrected in the same way.", "caveats": ["HSEsol keeps HSE06's screening length, which HSE06's authors chose partly by its agreement with 13 solids' measured band gaps."]}, "notes": ["HSEsol began from r²SCAN's result, and ran on a coarser k-mesh. Its energy is corrected to the usual mesh by the change that r²SCAN shows between the two, which in a metal leaves it uncertain by 5 to 20 meV per atom."], "values": {"volume_Å3_per_atom": 29.68, "density_g_per_cm3": 11.59, "formation_energy_eV_per_atom": 0.0, "band_gap_eV": 0.0, "magnetic_order": "none"}, "structure": {"cell": {"a": 4.915}, "sites": [["Pb", "4a", 0, 0, 0]], "relaxed_in": "HSEsol", "starting_structure": "a measured one from the Crystallography Open Database", "before_relaxation": {"space_group": "Fm-3m", "cell": {"a": 4.95}, "sites": [["Pb", "4a", 0, 0, 0]]}}, "measured": ["Measured at an unlisted temperature: a = 4.950 Å (Bouad et al., Journal of Solid State Chemistry 173, 189, 2003; COD 1531228). The relaxed volume is 2.1% smaller."], "notes_on_the_results": {"notes": ["Relaxed Pb: space group Fm-3m, 1 atom in the primitive cell, 29.68 Å³ per atom, 11.59 g/cm³", "Neighbours: Pb has 12 Pb at 3.48 Å [cuboctahedron].", "Formation energy: 0.000 eV per atom, from fcc Pb (space group Fm-3m).", "Magnetism: no moments.", "r²SCAN had relaxed the crystal to 31.18 Å³ per atom.", "Band gap (HSEsol): none, so it is a metal."]}, "run_times": {"this_calculation": ["r²SCAN single point, 3 runs (1 atom): from 3 s (11×11×11 k-mesh) to 7 s (7×7×7 k-mesh, spin-polarised) on 4 vCPUs, summing to 15 s.", "r²SCAN relaxation, 2 runs (1 atom, 4 steps): 7 s (14×14×14 k-mesh) and 14 s (19×19×19 k-mesh) on 4 vCPUs (Intel Xeon).", "HSEsol relaxation (1 atom, 11×11×11 k-mesh, 4 steps): 40 s on 16 vCPUs (AMD EPYC).", "Together these used 13 vCPU-minutes."]}}